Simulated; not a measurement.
{"formula": "Ti5MoC6", "space_group": "C2/m", "property": "Bader charges", "method": {"name": "r²SCAN, with Bader's analysis of the density", "program": "our DFT code", "known_error": "In our tests on over 100 crystals, our DFT code's and VASP's mean charges of an element differed by 0.01 e in the median, and by about 0.3 e at most, in perchlorates, where our DFT code's match a calculation with all the electrons."}, "notes": ["A Bader charge is not an oxidation state: in a salt it's usually smaller, and in an alloy it also counts how the atoms share the space.", "Our own script averages the atoms' charges, and gives any maximum of the density on a bond between two like atoms of a non-metal or metalloid to those atoms.", "Electrons between the atoms, as in an electride, count as an atom's unless the density has a maximum there."], "structure": {"cell": {"a": 5.296, "b": 9.176, "c": 5.296, "beta": 109.46}, "sites": [["Ti", "2a", 0, 0, 0], ["Ti", "4g", 0, 0.3319, 0], ["Ti", "4h", 0, 0.1666, 0.5], ["Mo", "2d", 0, 0.5, 0.5], ["C", "4i", 0.2497, 0, 0.7502], ["C", "8j", 0.2498, 0.167, 0.2507]], "relaxed_in": "r²SCAN", "starting_structure": "a calculated one from the Alexandria database"}, "values": {"mean_charges_e": {"Ti": 1.78, "Mo": 1.6, "C": -1.75}, "mean_basin_volumes_Å3": {"Ti": 7.8, "Mo": 11.0, "C": 11.9}}, "ground_state": {"method": "r²SCAN", "program": "our DFT code", "energy_above_hull_meV_per_atom": 18, "magnetic_order": "none"}, "run_times": {"this_property": ["Our DFT code, r²SCAN single point with Bader charges (12 atoms, 768 k-points): 13 s on 16 vCPUs (AMD EPYC)."]}}